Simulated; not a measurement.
{"formula": "Ho3ScO6", "space_group": "R-3", "property": "infrared spectrum", "method": {"name": "r²SCAN, from the harmonic vibrations at Γ and the Born charges", "program": "our DFT code", "known_error": "In our tests of r²SCAN on 200 measured infrared and Raman lines of 41 crystals, half of the frequencies were within 1.6% and nine in ten within 7%, soft ones worst, but no intensity was compared with a measurement; none of those tests used our PAW files with 4f in the core."}, "notes": ["By symmetry, the optical modes are 9Ag + 9Eg, seen in Raman spectra alone; and 10Au + 10Eu, seen in infrared spectra alone.", "Only a few kinds of bond are examined in naming a mode's motion, so it may also stretch others.", "The lines are at their harmonic, transverse frequencies. Stability away from Γ wasn't calculated. Intensities are areas, averaged over directions and for a mole of the formula as it's written. A relative one has the largest as 100, and is null where symmetry forbids the line. Brackets give the direction of the field that is absorbed. Only the main shares of the kinetic energy are given.", "The remaining notes are on the crystal's structure and ground state.", "Ho is calculated as trivalent, with its 4f electrons held in the core, so their moment and levels are left out. Its PAW file is pslibrary's, regenerated with an added f projector that was set by agreement with VASP.", "The gap in r²SCAN is usually too narrow, but the 4f levels that are left out, above all Pr's and Tb's, can really lie inside a wide gap, and make the real one narrower still."], "values": {"infrared_active_lines": 20, "strongest_line_cm-1": 337, "its_intensity_km_per_mol": 2638, "total_intensity_km_per_mol": 8469, "highest_polar_longitudinal_frequency_cm-1": 647, "lines": [{"frequency_cm-1": 86, "symmetry": "Eu (⊥ c)", "relative_intensity": 0, "raman_active": false, "kinetic_energy": "Ho 85%"}, {"frequency_cm-1": 101, "symmetry": "Au (∥ c)", "relative_intensity": 0, "raman_active": false, "kinetic_energy": "Ho 87%"}, {"frequency_cm-1": 115, "symmetry": "Ag", "relative_intensity": null, "raman_active": true, "kinetic_energy": "Ho 98%"}, {"frequency_cm-1": 131, "symmetry": "Eg", "relative_intensity": null, "raman_active": true, "kinetic_energy": "Ho 98%"}, {"frequency_cm-1": 136, "symmetry": "Eu (⊥ c)", "relative_intensity": 0, "raman_active": false, "kinetic_energy": "Ho 84%"}, {"frequency_cm-1": 138, "symmetry": "Ag", "relative_intensity": null, "raman_active": true, "kinetic_energy": "Ho 99%"}, {"frequency_cm-1": 150, "symmetry": "Au (∥ c)", "relative_intensity": 0, "raman_active": false, "kinetic_energy": "Ho 87%"}, {"frequency_cm-1": 158, "symmetry": "Eg", "relative_intensity": null, "raman_active": true, "kinetic_energy": "Ho 97%"}, {"frequency_cm-1": 185, "symmetry": "Ag", "relative_intensity": null, "raman_active": true, "kinetic_energy": "Ho 98%"}, {"frequency_cm-1": 202, "symmetry": "Eg", "relative_intensity": null, "raman_active": true, "kinetic_energy": "Ho 98%"}, {"frequency_cm-1": 233, "symmetry": "Au (∥ c)", "relative_intensity": 0, "raman_active": false, "kinetic_energy": "Sc 82%"}, {"frequency_cm-1": 265, "symmetry": "Eu (⊥ c)", "relative_intensity": 29, "raman_active": false, "kinetic_energy": "O 52%, Sc 28%, Ho 19%"}, {"frequency_cm-1": 267, "symmetry": "Au (∥ c)", "relative_intensity": 15, "raman_active": false, "kinetic_energy": "O 67%, Ho 24%"}, {"frequency_cm-1": 275, "symmetry": "Eu (⊥ c)", "relative_intensity": 4, "raman_active": false, "kinetic_energy": "Sc 63%, O 24%"}, {"frequency_cm-1": 282, "symmetry": "Eg", "relative_intensity": null, "raman_active": true, "kinetic_energy": "O 97%"}, {"frequency_cm-1": 306, "symmetry": "Eu (⊥ c)", "relative_intensity": 18, "raman_active": false, "kinetic_energy": "O 79%"}, {"frequency_cm-1": 320, "symmetry": "Ag", "relative_intensity": null, "raman_active": true, "kinetic_energy": "O 99%", "motion": "stretches Ho–O"}, {"frequency_cm-1": 337, "symmetry": "Eu (⊥ c)", "relative_intensity": 100, "raman_active": false, "kinetic_energy": "O 55%, Sc 42%", "motion": "stretches Sc–O"}, {"frequency_cm-1": 342, "symmetry": "Au (∥ c)", "relative_intensity": 5, "raman_active": false, "kinetic_energy": "O 64%, Sc 36%", "motion": "stretches Sc–O and Ho–O"}, {"frequency_cm-1": 351, "symmetry": "Eg", "relative_intensity": null, "raman_active": true, "kinetic_energy": "O 99%"}, {"frequency_cm-1": 357, "symmetry": "Au (∥ c)", "relative_intensity": 16, "raman_active": false, "kinetic_energy": "O 90%", "motion": "stretches Ho–O"}, {"frequency_cm-1": 369, "symmetry": "Au (∥ c)", "relative_intensity": 29, "raman_active": false, "kinetic_energy": "O 72%, Sc 25%", "motion": "stretches Ho–O"}, {"frequency_cm-1": 378, "symmetry": "Eu (⊥ c)", "relative_intensity": 5, "raman_active": false, "kinetic_energy": "O 88%"}, {"frequency_cm-1": 388, "symmetry": "Eg", "relative_intensity": null, "raman_active": true, "kinetic_energy": "O 99%", "motion": "stretches Ho–O"}, {"frequency_cm-1": 389, "symmetry": "Ag", "relative_intensity": null, "raman_active": true, "kinetic_energy": "O 99%", "motion": "stretches Ho–O"}, {"frequency_cm-1": 394, "symmetry": "Ag", "relative_intensity": null, "raman_active": true, "kinetic_energy": "O 98%", "motion": "stretches Ho–O"}, {"frequency_cm-1": 403, "symmetry": "Au (∥ c)", "relative_intensity": 28, "raman_active": false, "kinetic_energy": "O 88%", "motion": "stretches Sc–O and Ho–O"}, {"frequency_cm-1": 411, "symmetry": "Eu (⊥ c)", "relative_intensity": 51, "raman_active": false, "kinetic_energy": "O 80%, Sc 19%", "motion": "stretches Ho–O"}, {"frequency_cm-1": 421, "symmetry": "Ag", "relative_intensity": null, "raman_active": true, "kinetic_energy": "O 100%", "motion": "stretches Ho–O"}, {"frequency_cm-1": 464, "symmetry": "Eg", "relative_intensity": null, "raman_active": true, "kinetic_energy": "O 99%", "motion": "stretches Ho–O"}, {"frequency_cm-1": 471, "symmetry": "Au (∥ c)", "relative_intensity": 5, "raman_active": false, "kinetic_energy": "O 88%", "motion": "stretches Ho–O"}, {"frequency_cm-1": 486, "symmetry": "Eu (⊥ c)", "relative_intensity": 7, "raman_active": false, "kinetic_energy": "O 97%", "motion": "stretches Ho–O and Sc–O"}, {"frequency_cm-1": 502, "symmetry": "Eg", "relative_intensity": null, "raman_active": true, "kinetic_energy": "O 100%", "motion": "stretches Ho–O"}, {"frequency_cm-1": 559, "symmetry": "Au (∥ c)", "relative_intensity": 5, "raman_active": false, "kinetic_energy": "O 98%", "motion": "stretches Ho–O"}, {"frequency_cm-1": 584, "symmetry": "Eg", "relative_intensity": null, "raman_active": true, "kinetic_energy": "O 99%", "motion": "stretches Ho–O"}, {"frequency_cm-1": 587, "symmetry": "Eu (⊥ c)", "relative_intensity": 4, "raman_active": false, "kinetic_energy": "O 96%", "motion": "stretches Ho–O"}, {"frequency_cm-1": 611, "symmetry": "Ag", "relative_intensity": null, "raman_active": true, "kinetic_energy": "O 99%"}, {"frequency_cm-1": 646, "symmetry": "Ag", "relative_intensity": null, "raman_active": true, "kinetic_energy": "O 99%", "motion": "stretches Ho–O and Sc–O"}]}, "structure": {"cell": {"a": 9.386, "c": 10.886}, "sites": [["Ho", "18f", 0.0412, 0.2669, 0.2057], ["Sc", "3a", 0, 0, 0], ["Sc", "3b", 0, 0, 0.5], ["O", "18f", 0.027, 0.2102, 0.4032], ["O", "18f", 0.0279, 0.1859, 0.8788]], "relaxed_in": "r²SCAN", "starting_structure": "a calculated one from the Materials Project"}, "ground_state": {"method": "r²SCAN", "program": "our DFT code", "energy_above_hull_meV_per_atom": 0, "magnetic_order_without_4f_moments": "none"}, "notes_on_the_results": {"notes": ["The Born charges, as means over directions and each element's atoms, are 3.64 for Ho, 3.78 for Sc and −2.45 for O. A line's dipole needn't follow from the mean Born charges, since their principal values run from 2.94 to 4.49 for Sc and from −3.03 to −1.80 for O."]}, "run_times": {"this_property": ["Our DFT code, r²SCAN DFPT Γ-point phonons, permittivity and Born charges with their ground state (20 atoms, 54 k-points): 20 min on 4 vCPUs (Intel Xeon 6975P-C)."]}}